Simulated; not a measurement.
{"formula": "GdGeSbO6", "space_group": "P312", "property": "magnetocrystalline anisotropy and orbital moments", "method": {"name": "r²SCAN with spin–orbit coupling, in the projected form, by second variation, and then self-consistently", "program": "dft", "known_error": "On insulators of Gd and Eu in our tests, the results that passed our checks missed the measured anisotropy by up to 0.4 meV for each such atom. r²SCAN has no unique form for spins that can tilt. On 60 random magnets with small cells, in the DFT code but with older PAW data and coarser k-meshes, the spin–orbit part in its multicollinear form, which we trust less, differed from the projected form's by a median of 21%, and had the other sign for 6."}, "notes": ["These values belong to the calculated collinear order, which may well not be the real one, and another order would have others.", "A half-filled f shell has next to no orbital moment, so its own anisotropy is small. In our tests on gadolinium and on compounds of it and of europium, the results that passed our checks missed the measured anisotropy by up to 0.4 meV for each such atom in insulators, in r²SCAN, and by up to 1.8 in metals, in PBEsol.", "The anisotropy is for 0 K, and includes the dipolar energy. We haven't tested the orbital moments against measurements.", "The remaining notes are on the crystal's structure and ground state.", "The gap in r²SCAN is typically 20 to 30% too narrow, by our tests.", "r²SCAN can choose the wrong magnetic order, or give one to a crystal that really has none."], "caution": "Some of these results are doubtful; see the notes after them.", "values": {"anisotropy_constant_MJ_per_m3": -0.024, "anisotropy_energy_meV_per_magnetic_atom": -0.017, "easy_plane_at_right_angles_to": "c", "direction_is_clear_of_the_known_error": false, "spin_magnetisation_T": 0.73, "orbital_moments_μB": {"spins along c": {"Gd": 0.015}, "spins along [1 −1 0]": {"Gd": 0.016}}}, "structure": {"cell": {"a": 5.091, "c": 4.984}, "sites": [["Gd", "1a", 0, 0, 0], ["Ge", "1d", "1/3", "2/3", 0.5], ["Sb", "1f", "2/3", "1/3", 0.5], ["O", "6l", 0.0118, 0.3726, 0.2848]], "relaxed_in": "r²SCAN", "starting_structure": "a calculated one, made by putting other elements into a structure from the Materials Project or the Crystallography Open Database and relaxing it with the learned potential PET-OMat"}, "ground_state": {"method": "r²SCAN", "program": "dft", "energy_above_hull_meV_per_atom": 0, "magnetic_order": "ferromagnetic", "kind_of_order_is_decided_in_this_method": false}, "notes_on_the_results": {"notes": ["Spin–orbit coupling is added to the collinear state by second variation, and then self-consistently. In r²SCAN the spin moments within atomic spheres are Gd 6.88 μB. Without spin–orbit coupling, and on a rough k-mesh, the gap is about 4.3 eV. With the coupling, the narrowest in the self-consistent runs is 4.29 eV.", "The spins come out lying in the plane at right angles to c. Along c they cost 0.0165 meV per magnetic atom more, so K = −0.0237 MJ/m³, to within about 0.0003 from the k-points and their smearing. K is less than semilocal functionals can miss by for half-filled f shells, so which direction is easier isn't settled.", "In meV per magnetic atom, the energy along [1 −1 0] less that along c is made of −0.0127 from spin–orbit coupling in second variation, +0.0048 from making it self-consistent and −0.0087 from the dipolar fields between the atoms (without a sample's shape). Half the change in each element's spin–orbit energy is Gd +0.0151, Ge +0.0000, Sb −0.0019, O −0.0087. That splits what two elements cause together equally between them, and would add up to the first part if second order were exact. Here the shares add up to +0.0044, which is far from it, so they are at best a rough guide to which element causes the anisotropy.", "Orbital moments are means over a site's atoms, projected on orthogonalised (Löwdin) atomic orbitals, in second variation, and positive where parallel to the atom's spin.", "The anisotropy field 2|K|/M would be 0.082 T, but no field, magnetic hardness or energy product is given as a value, since K's sign isn't settled.", "The dipolar part is summed over the spin density of the run without spin–orbit coupling. It leaves out each atom's field on itself, taking an atom to be all the points that lie nearest to it. With touching spheres as the atoms, it would be −0.0092 meV per magnetic atom, in place of −0.0087.", "In its projected form, r²SCAN sees the spin density only along the direction that is being tested, so a tilt of the spins away from that direction has no exchange field.", "The finest k-mesh has 768 points, with a smearing of 0.05 eV. The directions are compared by their free energies at that smearing. The PAW data and the cutoff, of 594 eV, are the defaults of the DFT code.", "The remaining notes are on the crystal's structure and ground state.", "The magnetic order is undecided, since the lowest states are too close to rank with confidence.", "The gap depends on the order: in r²SCAN and on the same k-points, another state, with opposed spins and no net moment, has a gap that is 0.07 eV wider."]}, "run_times": {"this_property": ["r²SCAN single point (9 atoms, 96 k-points, spin-polarised): 10 s on 8 vCPUs (Intel Xeon).", "NumPy and SciPy, dipolar sum over the spin density: 4 s on 8 vCPUs (Intel Xeon).", "r²SCAN single point with force-theorem magnetic anisotropy, continued from the converged state (9 atoms, 96 k-points, 768-point k-mesh for the non-self-consistent bands, spin-polarised): 65 s on 8 vCPUs (Intel Xeon).", "r²SCAN+SOC single point, 2 runs (9 atoms, 768 k-points, non-collinear): 2.2 to 4.8 min each on 8 vCPUs (Intel Xeon).", "Together these used 67 vCPU-minutes."]}}